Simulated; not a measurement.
{"formula": "Zr2IrAu", "space_group": "Amm2", "property": "Mössbauer parameters", "of": {"nucleus": "197Au"}, "method": {"name": "r²SCAN", "program": "dft", "known_error": "Those of linear gold(I) were 11 to 38% too small, and those of square-planar gold(III) up to 1.9 mm/s off, most of all where the measured one is near zero."}, "notes": ["Spin–orbit coupling is left out, which can move the gradients at and beside Ir and Au. In our tests it moved some heavy elements' by next to nothing, and Bi's in Bi₂Se₃ by over half.", "The line was fitted to shifts from −1.47 to +2.45 mm/s, so one outside that range may be further off."], "values": {"sites": {"Au": {"isomer_shift_mm_per_s": null, "quadrupole_splitting_mm_per_s": 3.56, "Vzz_1e21_V_per_m2": 33.5, "asymmetry": 0.15, "Vzz_axis": "along b"}}}, "structure": {"cell": {"a": 4.343, "b": 3.405, "c": 10.467}, "sites": [["Zr", "2a", 0, 0, 0], ["Zr", "2b", 0.5, 0, 0.288], ["Ir", "2a", 0, 0, 0.7433], ["Au", "2b", 0.5, 0, 0.5595]], "relaxed_in": "r²SCAN", "starting_structure": "a calculated one from the Alexandria database"}, "ground_state": {"method": "r²SCAN", "program": "dft", "energy_above_hull_meV_per_atom": 0, "magnetic_order": "none"}, "notes_on_the_results": {"notes": ["The parameters are for atoms at rest. Velocities are for the γ ray of 77.3 keV. The splitting has the sign of eQVzz, for the ground level's tabulated quadrupole moment Q of +547 mb (Stone, IAEA, INDC(NDS)-0833, 2021).", "At Au the isomer shift comes out as +6.88 mm/s.", "By Löwdin's projections in the DFT code, Au's d orbitals hold 9.46 electrons, and dxy + dx²−y² − (dxz + dyz)/2 − dz² is −0.04, with z along the axis of Vzz. These counts move charge from anions to cations, so they compare only between sites with like neighbours, and to about 0.03 electron. A positive imbalance makes Vzz more positive, but uneven p orbitals, which aren't counted, often outweigh it.", "The isomer shift is against a source in Pt, from the density at the nucleus by a straight line that is fitted to the measured shifts of 12 sites. It misses those by nearly a fifth of their range, so the shift isn't given as a value."]}, "run_times": {"this_property": ["r²SCAN single point with electric field gradients (4 atoms, 13,056 k-points): 1.8 min on 16 vCPUs (Intel Xeon).", "r²SCAN single point with electric field gradients on a coarser k-mesh as a check (4 atoms, 4,992 k-points): 5.9 min on 4 vCPUs (Intel Xeon).", "r²SCAN single point (4 atoms, 3,000 k-points): 50 s on 4 vCPUs (AMD EPYC).", "Together these used 56 vCPU-minutes."]}}